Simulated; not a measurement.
{"formula": "LaPtAl2", "space_group": "Cmcm", "property": "optical response and colour of a metal", "method": {"name": "r²SCAN", "program": "dft", "known_error": "In our tests on 21 metals, its reflectance near 633 nm missed the measured one by 4 percentage points in the median, but by 19 to 28 in copper, TiN and AuAl₂, and in an earlier test by 38 in VN."}, "notes": ["The spectrum is that of independent particles, without local fields or spin–orbit coupling. The free electrons' damping isn't calculated, but taken as 0.1 eV. The transitions between bands are smeared by 0.1 eV, and their lifetimes, which would smooth peaks and dips, are left out.", "A reflectance is a flat surface's at normal incidence, and the colour is that of its mirror reflection in daylight. They and ε are means over polarisations. The film is free-standing and has that mean ε, and the sunlight is AM1.5G. The sphere is far smaller than the wavelength, and a value for a range is a mean over photon energy.", "r²SCAN misplaces the f levels of La, so the transitions from or to them are unreliable.", "The lowest plasmon is taken as the first energy at which ε₁ rises through zero with an ε₂ under 2, or under 5 if that zero is sharp. The strongest peak of energy loss can lie far higher. Over 8 eV ε₁ often grazes zero, so the plasmon can be many eV wide, and another zero could have counted. Its energy hasn't been tested against measurement."], "structure": {"cell": {"a": 4.233, "b": 11.389, "c": 7.098}, "sites": [["La", "4c", 0, 0.0565, 0.25], ["Pt", "4c", 0, 0.7822, 0.25], ["Al", "8f", 0, 0.3305, 0.0583]], "relaxed_in": "r²SCAN", "starting_structure": "a calculated one from the Alexandria database"}, "values": {"unscreened_plasma_energy_of_free_electrons_eV": 3.74, "least_unscreened_plasma_energy_over_polarisations_eV": 3.27, "polarisation_of_plasmon_and_onset": "along a", "lowest_plasmon_eV": 13.95, "interband_onset_eV": null, "reflectance_percent": {"450 nm": 51, "550 nm": 57, "633 nm": 57, "650 nm": 57}, "permittivity_at_633_nm": {"ε1": -2.4, "ε2": 21}, "interband_ε2": {"0.5 eV": 37, "0.75 eV": 24, "1 eV": 24, "1.25 eV": 28, "1.5 eV": 27, "2 eV": 20, "3 eV": 10, "5 eV": 7.7}, "plasmonic_quality_−ε1/ε2_at_633_nm": 0.11, "colour_CIELAB": {"L*": 80, "a*": -1, "b*": 5, "C*": 6}, "sunlight_absorbed_by_an_opaque_piece_percent": 44, "daylight_through_a_10_nm_film_percent": 25, "width_of_hyperbolic_range_eV": 0.0, "absorption_of_a_small_sphere_in_water_um2_per_um3": {"400 to 700 nm": 20, "700 to 1350 nm": 5.0}, "mean_interband_ε2_from_800_to_2500_nm": 27}, "ground_state": {"method": "r²SCAN", "program": "dft", "energy_above_hull_meV_per_atom": 0, "magnetic_order": "none"}, "notes_on_the_results": {"notes": ["The free electrons' plasma energy is 3.74 eV (4.5 along a, 3.4 along b and 3.3 along c). The plasmon is given for light polarised along a, where the crystal conducts best. That polarisation's ε₁ first rises through zero at 0.98 eV, but with an ε₂ of 21 that is too damped to count as a plasmon. The lowest zero that is sharp, or has little loss, is the plasmon at 13.95 eV.", "Up to 8 eV, the mean ε₂ of the transitions between bands has local peaks of 29 at 1.2 eV and 9.0 at 4.4 eV. For light polarised along a, the ε₂ of the transitions between bands is already over 1 at 0.3 eV, the lowest energy that is looked at, so no onset is given. A clear window, in which it stays under 1 just above the plasmon, is looked for only where the plasmon lies under 5 eV.", "At 633 nm, by axis, ε is −5.2 + 21i along a, 1.4 + 19i along b and −3.3 + 22i along c. Depending on the polarisation, it reflects 60% along a, 52% along b and 58% along c, a contrast of 8 points.", "Between 0.5 and 5 eV, a small sphere of it in water absorbs with its most prominent peak at 3.36 eV, where its cross-section for each volume is 45 μm² per μm³ and ε is −0.64 + 5.1i for the polarisation that absorbs most. By 5 eV that cross-section has risen further, to 57. The sphere's plasmon needs ε₁ near −3.5 and a small ε₂.", "From 3.41 eV to 6.29 eV, ε₁ is negative for one polarisation and positive for another, and that is the widest of several such stretches. But to count as hyperbolic it has to be larger in size than ε₂ in both, and no such range is 0.05 eV wide. Within that stretch it comes nearest at 5.92 eV, where ε is −2.5 + 7.7i along a, 2.1 + 7.4i along b and −2.3 + 6.4i along c."]}, "run_times": {"this_property": ["r²SCAN single point with independent-particle optics (8 atoms, 320 k-points, 83 empty bands, k·p interpolation between the k-points): 32 min on 4 vCPUs (AMD EPYC)."]}}